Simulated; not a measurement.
{"formula": "Ba2CaIr3O12", "space_group": "C2/m", "property": "relaxed structure and formation energy", "method": {"name": "r²SCAN", "program": "Our DFT code, and our DFT code for spin–orbit coupling, in r²SCAN's locally collinear form", "known_error": "On oxides and halides in our tests, it missed measured formation enthalpies by 0.07 eV per atom and volumes by 1% on average. Its competing phases and elements may have used any of our builds. Put on one zero, their energies agreed within 0.13 meV per atom in nine of ten, but about one magnetic run in fifty ended in another state."}, "notes": ["A learned potential took the relaxation's first steps, and DFT finished it. No distortion of lower symmetry was looked for, except any that an order of spins or orbitals brings, so the crystal may be unstable against one.", "The values with spin–orbit coupling rest on a further run, with no atom moved and the spins started along c. All the others leave it out. In our tests on six compounds, our DFT code and VASP differed by 0.01 eV per atom on average in the coupling's effect on the formation energy.", "The hull is built from a list of measured and predicted phases of these elements, in the same method. Most of those were relaxed by a learned potential and then loosely by DFT, which in a few left the potential's cell as it was.", "In our tests the cohesive energies of 22 transition metals missed by 0.4 eV per atom on average, and a compound carries its elements' errors in proportion.", "A label such as Ir1 counts that element's sites, in the structure's order.", "The formation energy is relative to bcc Ba, fcc Ca, fcc Ir and O₂ molecules.", "Our list of phases has no other structure of this formula, so none was compared.", "Without a U, r²SCAN can turn an insulating oxide or halide with moments into a metal.", "The magnetic orders were compared without spin–orbit coupling, which is strong on Ir, and can change which is lowest.", "r²SCAN can give a metal moments that are too large, or that the real one lacks, and can choose the wrong order."], "caution": "Some of these results are doubtful; see the notes after them.", "structure": {"cell": {"a": 11.936, "b": 7.135, "c": 7.17, "beta": 124.66}, "sites": [["Ba", "4i", 0.4015, 0, 0.643], ["Ca", "2a", 0, 0, 0], ["Ir", "2c", 0, 0, 0.5], ["Ir", "4e", 0.25, 0.25, 0], ["O", "4i", 0.1107, 0, 0.3923], ["O", "4i", 0.2276, 0, 0.0808], ["O", "8j", 0.1004, 0.2233, 0.6873], ["O", "8j", 0.1276, 0.3125, 0.0692]], "relaxed_in": "r²SCAN", "before_relaxation": {"source": "a calculated one from the Alexandria database", "space_group": "R-3m", "cell": {"a": 7.33, "c": 16.668}, "sites": [["Ba", "6c", 0, 0, 0.3898], ["Ca", "3a", 0, 0, 0], ["Ir", "9d", 0.5, 0, 0.5], ["O", "18h", 0.1412, 0.8588, 0.1578], ["O", "18h", 0.1545, 0.8455, 0.7214]]}}, "values": {"formation_energy_eV_per_atom": -1.595, "energy_above_hull_meV_per_atom": 61, "cohesive_energy_eV_per_atom": 5.02, "band_gap_eV": 0.0, "states_at_fermi_level_per_eV_per_atom": 0.21, "unenhanced_sommerfeld_coefficient_mJ_per_K2_per_mol_of_atoms": 0.5, "density_g_per_cm3": 7.16, "volume_Å3_per_atom": 13.95, "magnetic_order": "ferromagnetic", "kind_of_order_is_decided_in_this_method": false, "net_moment_μB_per_formula_unit": 5.02, "formation_energy_with_spin_orbit_eV_per_atom": -1.613, "band_gap_with_spin_orbit_eV": 0.0, "states_at_fermi_level_with_spin_orbit_per_eV_per_atom": 0.28, "dimensions_of_bonding": 3, "is_polar": false, "nearest_neighbours_Å": {"Ir–O": 1.85, "Ca–O": 2.33, "Ba–O": 2.64}, "neighbours": {"Ba": "10 O at 2.64 to 3.32 Å [3 more O at 3.57 to 3.68 Å]", "Ca": "8 O (2 at 2.33, 2 at 2.43 and 4 at 2.58 Å) [CaO₈ hexagonal bipyramid]", "Ir1": "6 O (2 at 1.87 and 4 at 1.99 Å) [IrO₆ octahedron, angles 73 to 107°]", "Ir2": "6 O (2 at 1.85, 2 at 1.92 and 2 at 1.94 Å) [IrO₆ octahedron, angles 83 to 97°]", "O1": "1 Ir at 1.87 Å, 1 Ca at 2.33 Å and 1 Ba at 2.86 Å", "O2": "2 Ir at 1.94 Å (134° apart), 1 Ca at 2.43 Å and 1 Ba at 3.32 Å", "O3": "2 Ir at 1.92 and 1.99 Å (132° apart) and 2 Ba at 2.96 and 3.07 Å", "O4": "1 Ir at 1.85 Å, 1 Ca at 2.58 Å and 2 Ba at 2.64 and 3.00 Å"}, "shortest_distances_of_other_pairs_Å": {"Ca–Ir": 3.48, "Ir–Ir": 3.57, "Ba–Ir": 3.86, "Ba–Ba": 3.9}, "lowest_mixture_of_other_formulas": [{"formula": "Ba4Ir6O19", "space_group": "I23", "share_of_atoms": 0.537, "formation_energy_eV_per_atom": -1.574, "structure_is_by_analogy": true}, {"formula": "Ca2Ir2O7", "space_group": "Fd-3m", "share_of_atoms": 0.204, "formation_energy_eV_per_atom": -1.795, "structure_is_from": "Alexandria"}, {"formula": "Ba2CaIrO6", "space_group": "Fm-3m", "share_of_atoms": 0.185, "formation_energy_eV_per_atom": -2.393, "structure_is_from": "the Materials Project"}, {"formula": "O2", "space_group": "C2/m", "share_of_atoms": 0.074, "formation_energy_eV_per_atom": -0.028, "structure_is_from": "the Materials Project"}], "energy_above_that_mixture_meV_per_atom": 61}, "notes_on_the_results": {"notes": ["The states at the Fermi level are averaged over about 0.1 eV. Its bands overlap so little that this average may be what gives it most of them, so they and the Sommerfeld coefficient are only rough.", "The crystal's relaxation began in space group R-3m with 18 atoms in the primitive cell, and didn't keep that symmetry.", "Through its 10 O, Ba shares faces with 2 Ba, edges with 3 Ca and 6 Ir, and corners with 3 Ir. Through its 8 O, Ca shares edges with 6 Ba and 4 Ir, and corners with 2 Ir. Through its 6 O, Ir1 shares edges with 4 Ba, and corners with 2 Ba, 2 Ca and 4 Ir (Ir–O–Ir 132°). Through its 6 O, Ir2 shares edges with 4 Ba and 2 Ca, and corners with 2 Ba and 4 Ir (Ir–O–Ir 132 to 134°).", "The magnetic order is undecided, since an order that lay near or below parallel spins in rougher runs has no final run on this structure.", "It has no gap, as the valence and conduction bands overlap, by at least 0.08 eV.", "With spin–orbit coupling it has no gap, as the valence and conduction bands, of both spins together, overlap by at least 0.12 eV. Without it there is none, as they overlap by at least 0.08 eV. The two overlaps come from different k-points, so a change in them needn't all be the coupling's.", "The spins' common axis was held where it started, and another may be lower in energy.", "With spin–orbit coupling, Ir's spin density can point many ways within each atom, and r²SCAN has no unique form for that. The run with it takes the locally collinear form, which follows the spin's direction at each point. The gap and Ir's spin can depend strongly on that choice, and on the code. The projected form, which is our DFT code's default and takes only the spin along one axis, tends to give narrower gaps, and the multicollinear form wider ones. None is known to be the most accurate. We haven't tested this form's energies or densities of states against another code."]}, "run_times": {"relaxation_and_ground_state": ["The learned potential PET-MAD, first guess at the structure, which DFT may not use (18 atoms): 20 s on 4 vCPUs (AMD EPYC).", "Our DFT code, r²SCAN single point, 4 runs (18 atoms): from 10 s (5×5×5 k-mesh, light settings) to 17 s (128 k-points, spin-polarised, light settings) on 4 vCPUs (Intel Xeon), summing to 60 s.", "Our DFT code, r²SCAN single point, 16 runs (spin-polarised): from 9 s (36 atoms, 64 k-points, light settings) to 5.2 min (72 atoms, 128 k-points) on 16 vCPUs (AMD EPYC), summing to 15 min.", "Our DFT code, r²SCAN relaxation, 8 runs (spin-polarised): from 23 s (18 atoms, 196 k-points, 7 steps) to 7.3 min (72 atoms, 48 k-points, 14 steps) on 16 vCPUs (AMD EPYC), summing to 34 min.", "Our DFT code, r²SCAN single point with band energies, 4 runs (18 atoms, 7×7×7 k-mesh, spin-polarised): from 28 s (bands at 15 k-points) to 60 s (bands at 258 k-points) on 16 vCPUs (AMD EPYC), summing to 2.6 min.", "Our DFT code, r²SCAN single point with band energies (18 atoms, 75 k-points, bands at 19 k-points, with the density of states on a finer mesh, spin-polarised): 97 s on 16 vCPUs (Intel Xeon).", "Our DFT code, r²SCAN+SOC single point with band energies (18 atoms, 75 k-points, bands at 19 k-points, with a search for the band edges over many further k-points, with the density of states on a finer mesh): 3.5 min on 16 vCPUs (Intel Xeon).", "Together these used 15 vCPU-hours."]}}